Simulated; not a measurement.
{"formula": "MgHf5N6", "space_group": "C2/m", "property": "orbital make-up of the electronic states", "method": {"name": "r²SCAN, with Löwdin's projections of the states", "program": "our DFT code", "known_error": "In our tests on 61 crystals, our DFT code and VASP agreed within 0.05 eV on a centre and 1 point on a share nine times in ten, but another choice of orbitals often changes a share by 10 to 60% of itself, and typically moves a centre by 0.1 eV, or by 0.3 for an early metal's d and 0.7 for a metal's p."}, "notes": ["Our DFT code projects the states on free atoms' orbitals, made orthogonal by Löwdin's method, and our own script averages over energy, so counts and shares are approximate.", "A shell's centre is the mean energy of the middle 80% of its filled states, over all its element's atoms, and its marks are the means around their 10% and 90% points. Its count includes its share of the bonds, so a formally empty shell has one too.", "What a shell has below the lowest energy that is counted, as in the 2s bands of N, O and F, is left out, so its count can be short.", "Energies are from the Fermi level, and states are counted down to −12 eV. A shell may have gaps between its marks, so its centre is a mean and needn't be a level. Weight in a distant band can pull a mark far out, and the centre too.", "Densities of states are of both spins, and are converged to about 5%, except beside narrow peaks and in dips. Those at the Fermi level are averaged over about 0.1 eV, so beside a steep edge they take in its tail.", "The rest of the states lies in shells that aren't named, such as most elements' outer s, or in no orbital, as between the atoms. Most metals' empty p shells aren't projected on, so their neighbours' counts and shares take in part of that weight.", "These states are calculated without spin–orbit coupling, which would split Hf 5d."], "values": {"filled_shells": {"Hf 5d": {"electrons_per_atom": 2.4, "centre_eV": -4.73, "lower_mark_eV": -7.5, "upper_mark_eV": -0.6}, "N 2p": {"electrons_per_atom": 4.2, "centre_eV": -5.44, "lower_mark_eV": -7.3, "upper_mark_eV": -3.7}}, "states_at_the_fermi_level_per_eV_per_atom": 0.23, "mean_states_per_eV_per_atom_in_ranges_from_the_fermi_level": {"−1.5 to 0 eV": 0.18, "−0.3 to 0 eV": 0.23, "0 to 0.3 eV": 0.23, "0 to 1.5 eV": 0.27}, "shares_at_the_fermi_level_percent": {"Hf 5d": 77, "N 2p": 19, "the rest": 4}, "states_at_the_fermi_level_per_eV_per_atom_of_its_element": {"Hf 5d": 0.42, "N 2p": 0.088}}, "structure": {"cell": {"a": 5.507, "b": 9.549, "c": 5.511, "beta": 109.57}, "sites": [["Mg", "2a", 0, 0, 0], ["Hf", "2d", 0, 0.5, 0.5], ["Hf", "4g", 0, 0.3342, 0], ["Hf", "4h", 0, 0.1628, 0.5], ["N", "4i", 0.2468, 0, 0.7559], ["N", "8j", 0.2481, 0.1651, 0.2501]], "relaxed_in": "r²SCAN", "starting_structure": "a calculated one from the Alexandria database"}, "ground_state": {"method": "r²SCAN", "program": "our DFT code", "energy_above_hull_meV_per_atom": 22, "magnetic_order": "none"}, "notes_on_the_results": {"notes": ["Within 1.5 eV of the Fermi level the density of states, per eV and atom and averaged over about 0.1 eV, is highest (0.39) at +1.35 eV. Within 1.5 eV of the Fermi level it is lowest (0.10) at the lower end of that range."]}, "run_times": {"this_property": ["Our DFT code, r²SCAN single point with density of states (12 atoms, 448 k-points, 2,925-point k-mesh for the density of states): 52 s on 16 vCPUs (AMD EPYC)."]}}